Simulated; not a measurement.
{"formula": "Ta3V8Al", "space_group": "R3m", "property": "plasma frequency and Fermi velocity", "method": {"name": "r²SCAN", "program": "The DFT code and BoltzTraP2 26.3.1", "known_error": "In our tests on 28 metals, its plasma frequencies missed the measured ones by 13% in the median and were mostly too high, most of all in the magnets Fe and FeSn, at 1.7 and 2.6 times the measured."}, "notes": ["BoltzTraP2 interpolated the bands from 132 irreducible k-points. The sums over the Fermi surface are at 300 K, without spin–orbit coupling. The plasma frequency is Drude's, unscreened. All electrons are taken to have one mean free path λ, which isn't calculated. Correlations that make electrons heavier are left out."], "values": {"plasma_frequency_eV": 2.62, "rms_fermi_velocity_1e5_m_per_s": 1.91, "resistivity_times_mean_free_path_1e-16_ohm_m2": 14.8, "lowest_plasma_frequency_eV": 2.38, "highest_plasma_frequency_eV": 2.73, "resistivity_times_mean_free_path_along_best_axis_1e-16_ohm_m2": 13.6, "resistivity_times_mean_free_path_along_worst_axis_1e-16_ohm_m2": 18.0}, "structure": {"cell": {"a": 4.971, "c": 24.821}, "sites": [["Ta", "3a", 0, 0, 0], ["Ta", "3a", 0, 0, 0.1244], ["Ta", "3a", 0, 0, 0.4992], ["V", "3a", 0, 0, 0.3138], ["V", "3a", 0, 0, 0.8109], ["V", "9b", 0.1651, 0.8349, 0.3953], ["V", "9b", 0.1666, 0.8334, 0.8945], ["Al", "3a", 0, 0, 0.6256]], "relaxed_in": "r²SCAN", "starting_structure": "a calculated one from the Alexandria database"}, "ground_state": {"method": "r²SCAN", "program": "dft", "energy_above_hull_meV_per_atom": 102, "magnetic_order": "none"}, "notes_on_the_results": {"notes": ["The plasma frequency is 2.73 eV in the ab plane and 2.38 along c, with a root mean square of 2.62. On their own k-mesh, these sums have 1.06 states per eV and atom at the Fermi level.", "The resistivity times λ is 13.6 × 10⁻¹⁶ Ω m² in the ab plane and 18.0 along c, with a harmonic mean of 14.8."]}, "run_times": {"this_property": ["r²SCAN single point with band energies (12 atoms, 256 k-points, bands at 58 k-points): 47 s on 4 vCPUs (Intel Xeon).", "r²SCAN single point with band energies, 2 runs (12 atoms, 256 k-points): 14 s (bands at 132 k-points) and 44 s (bands at 320 k-points) on 16 vCPUs (Intel Xeon).", "BoltzTraP2, band interpolation and Boltzmann transport, 2 runs (12 atoms, 9 bands): 4 s (58 irreducible k-points) and 4 s (132 irreducible k-points) on 4 vCPUs (Intel Xeon).", "Together these used 19 vCPU-minutes."]}}